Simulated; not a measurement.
{"formula": "YIn", "space_group": "Pm-3m", "property": "thermal expansion", "method": {"name": "the quasi-harmonic approximation to first order (Grüneisen's relation), by finite displacements in r²SCAN", "program": "The DFT code for the forces and stresses, with our own scripts for the phonons and their sums", "known_error": "In our test of r²SCAN on 24 metals, mostly elements, which left out unsettled results, the mean coefficient near 300 K was typically 10% from the measured one, and nine in ten were within 27%."}, "notes": ["Wavevectors q are in the reciprocal axes of the conventional cell.", "The remaining notes are on the crystal's structure and ground state.", "A real form can lie above another if it is made at high pressure or temperature. DFT can also misrank two forms, as r²SCAN puts rutile above anatase, and hcp Co above bcc."], "values": {"mean_linear_expansion_at_300_K_1e-6_per_K": null}, "structure": {"cell": {"a": 3.754}, "sites": [["Y", "1a", 0, 0, 0], ["In", "1b", 0.5, 0.5, 0.5]], "relaxed_in": "r²SCAN", "starting_structure": "a measured one from the Crystallography Open Database"}, "ground_state": {"method": "r²SCAN", "program": "dft", "energy_above_hull_meV_per_atom": 17, "magnetic_order": "none"}, "notes_on_the_results": {"notes": ["The expansion isn't settled, since in the learned potential PET-MAD, which relaxes the structure in place of DFT, the crystal has an imaginary mode of 19i cm⁻¹ at rest or under a slight strain, and in DFT a shear, with a strain of up to 12%, lowers its energy by only 2.5 meV per atom with nothing relaxed. With little or no gap, the k-points can feign a fall of several meV per atom, and we trust one only from 10, so whether the crystal is unstable isn't known. The numbers that follow may be far off, and aren't counted as results. The phonons are frozen waves at 6 special wavevectors, in supercells of up to 12 atoms, with the crystal pulled and pushed by up to 0.8%. As a check, a set that samples the zone more coarsely (4 special wavevectors, in supercells of up to 12 atoms) gives a mean coefficient of 14.7 × 10⁻⁶/K and a mean Grüneisen parameter of 1.71, both at 300 K. Both sets were chosen by the learned potentials PET-OMAD and PET-OMat, which give 16.1 and 16.5 × 10⁻⁶/K for the mean coefficient at 300 K, on structures that the potentials relaxed and DFT didn't.", "At 300 K the mean linear coefficient is 14.8 × 10⁻⁶/K. The mean coefficient is 12.1 at 100 K, 14.3 at 200 K, 15.1 at 400 K, 15.3 at 500 K, 15.5 at 700 K and 15.9 at 1000 K, and averages 15.4 from 300 to 1000 K. By 1300 K its mean length has changed by over 1.7%, beyond which this first-order theory isn't trusted. At face value, and if the crystal stays solid, it gives 16.2 at 1300 K. The modes and the stiffness are kept as at 0 K, so above 300 K a real crystal's coefficient usually rises further than these do.", "At 300 K the coefficient is the mean Grüneisen parameter, 1.73, times the heat capacity, 1.54 J/(K cm³), over three times the bulk modulus, 60.1 GPa by Reuss's bound, all at the volume that zero-point motion gives at 0 K. The first two multiply to the thermal pressure coefficient, by which the pressure rises at fixed volume: 2.67 MPa/K. The full quasi-harmonic approximation, which lets the crystal soften as it swells, gives 16.0 × 10⁻⁶/K, which is no surer. Here the full approximation takes each frequency as a straight line in the strain. In our test on seven cubic crystals, a fifth to a third of its rise over the first-order value came from that simplification.", "The lowest third of the modes, at 59 cm⁻¹ on average and with 65% of their kinetic energy on In, have a Grüneisen parameter of 1.40, and add 4.0 × 10⁻⁶/K to the mean coefficient. For the middle third (103 cm⁻¹, 59% on In) those are 1.90 and 5.3, and for the highest (156 cm⁻¹, 73% on Y) 1.87 and 5.1. In the coarser set of wavevectors the parameters differ from these by up to 0.06, and the frequencies by up to 3%. The electrons add 0.3 × 10⁻⁶/K to the mean coefficient. No mode at these wavevectors has a negative Grüneisen parameter.", "Zero-point motion changes the static crystal's volume by +0.35%, and warming to 300 K by a further +1.04%, which makes 26.83 Å³ per atom. That takes the bulk modulus from the static crystal's 60.8 GPa to 57.8. The heat capacity at 300 K is 24.7 J/(K·mol of atoms) at constant volume, and 25.2 at constant pressure. Of each, 0.3 is the electrons'.", "The calculated modes' frequencies follow, in cm⁻¹ at the volume of 0 K, with each one's Grüneisen parameter under an even pressure in brackets. At q = (1/6, 0, 0), which stands for 7.4% of the zone: 2 × 39 (1.85), 48 (1.75), 2 × 126 (1.95), 138 (1.91). At X, which stands for 3.7% of the zone: 2 × 87 (2.01), 2 × 105 (2.00), 110 (1.56), 151 (1.89). At q = (1/3, 1/6, 0), which stands for 29.6% of the zone: 45 (1.50), 73 (2.03), 98 (1.71), 110 (2.07), 129 (1.90), 157 (1.86). At q = (1/2, 1/3, 0), which stands for 14.8% of the zone: 49 (0.45), 57 (0.79), 90 (1.87), 92 (1.77), 170 (1.84), 177 (1.78). At q = (1/3, 1/3, 1/6), which stands for 29.6% of the zone: 48 (1.27), 70 (1.17), 83 (1.88), 123 (1.99), 158 (1.79), 166 (1.84). At q = (1/2, 1/3, 1/3), which stands for 14.8% of the zone: 74 (1.34), 83 (1.72), 102 (1.84), 132 (2.25), 159 (1.81), 167 (1.83).", "In DFT the crystal has no imaginary mode at the wavevectors that were calculated for these numbers, near the volume that zero-point motion gives it. The electrons are smeared by 0.25 eV, which can hide an instability that comes from states near the Fermi level. The crystal is stable throughout the zone in the learned potentials PET-OMAD and PET-OMat, on structures that the potentials relaxed and DFT didn't. If it has a very soft mode after all, so few wavevectors miss what that adds. Left out are defects, melting and other changes of phase, and any anharmonicity beyond the modes' shift with strain.", "A separate calculation of its harmonic spectrum, by frozen waves, found no imaginary mode at its own wavevectors.", "The remaining notes are on the crystal's structure and ground state.", "The crystal lies 17 meV per atom above another structure of this formula, one built by analogy with a form of YAl, in space group Cmcm."]}, "run_times": {"this_property": ["The learned potential PET-OMAD, relaxation, and quasi-harmonic phonons in supercells (2-atom unit cell): 28 s on 4 vCPUs (AMD EPYC).", "The learned potential PET-MAD, relaxation, and quasi-harmonic phonons in supercells (2-atom unit cell): 38 s on 4 vCPUs (AMD EPYC).", "The learned potential PET-OMat, relaxation, and quasi-harmonic phonons in supercells (2-atom unit cell): 28 s on 4 vCPUs (AMD EPYC).", "The learned potential PET-MAD, search for soft phonons and shears in small supercells, with nothing relaxed (2-atom unit cell, 13 irreducible q-points): 19 s on 4 vCPUs (AMD EPYC).", "The learned potential PET-OMat, search for soft phonons and shears in small supercells, with nothing relaxed (2-atom unit cell, 13 irreducible q-points): 17 s on 4 vCPUs (AMD EPYC).", "r²SCAN single point, 12 runs: from 13 s (2 atoms, 4,394 k-points) to 38 s (4 atoms, 7×7×7 k-mesh) on 4 vCPUs (Intel Xeon), summing to 4.0 min.", "r²SCAN single point, 20 runs (12 atoms): from 10 s (96 k-points) to 45 s (100 k-points) on 16 vCPUs (Intel Xeon), summing to 7.2 min.", "Together these used 2.3 vCPU-hours."]}}